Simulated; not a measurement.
{"formula": "TlHP2O7", "space_group": "P2_1/c", "property": "Seebeck coefficient against doping and temperature", "of": {"carriers": "holes"}, "method": {"name": "Boltzmann equation at a constant relaxation time, on r²SCAN's bands with spin–orbit coupling", "program": "The DFT code and BoltzTraP2 26.3.1", "known_error": "In our only tests with gaps over 1 eV in r²SCAN, on three oxides and TiCoSb, whose gaps reach 2.2 eV, it fell short of all 14 measured coefficients, typically by a third. Our checks add no k-points between the lines that a note describes, so a value can occasionally be off by several times what they show, above all where many bands cross near an edge, as in a supercell."}, "notes": ["Each mass is that of one parabolic band with as many holes and the same conductivity or Seebeck coefficient.", "The values without an axis are for grains of all orientations side by side. In so low a symmetry the axes are the conductivity's principal ones, which are found anew at each doping and temperature.", "While one sign of carrier conducts, the coefficient depends on how the relaxation time changes with energy, and not on its length. The second set of values has scattering in proportion to the density of states, which in doped crystals missed measurements by more, nearly always falling short, and sometimes had the wrong sign.", "Doping only moves the Fermi level in the static crystal's bands, which is crude at 10²¹ per cm³. Phonon drag and polarons are left out, and whether the crystal can be so doped or so heated isn't calculated.", "The remaining notes are on the crystal's structure and ground state.", "The gap in r²SCAN is typically 20 to 30% too narrow, by our tests."], "caution": "Some of these results are doubtful; see the notes after them.", "values": {"net_doping_per_cm3": [1e+18, 1e+19, 1e+20, 1e+21], "seebeck_coefficient_microvolt_per_K": {"300 K": [772, 574, 375, 173], "600 K": [802, 604, 405, 202], "900 K": [822, 623, 424, 223]}, "seebeck_coefficient_with_scattering_by_density_of_states_microvolt_per_K": {"300 K": [784, 585, 387, 192], "600 K": [830, 632, 433, 233], "900 K": [843, 644, 446, 244]}, "seebeck_coefficient_by_axis_microvolt_per_K": {"best conducting": {"300 K": [772, 574, 375, 171], "600 K": [792, 593, 394, 189], "900 K": [805, 606, 407, 204]}, "second": {"300 K": [770, 571, 373, 176], "600 K": [819, 620, 422, 222], "900 K": [843, 644, 446, 246]}, "third": {"300 K": [781, 582, 384, 188], "600 K": [842, 644, 445, 247], "900 K": [872, 673, 475, 275]}}, "conductivity_over_relaxation_time_1e18_per_ohm_m_s": {"300 K": [0.0035, 0.035, 0.35, 3.3], "600 K": [0.0027, 0.027, 0.27, 2.5], "900 K": [0.0022, 0.022, 0.22, 2.1]}, "conductivity_over_relaxation_time_by_axis_1e18_per_ohm_m_s": {"best conducting": {"300 K": [0.0074, 0.074, 0.73, 7.0], "600 K": [0.0054, 0.054, 0.53, 5.0], "900 K": [0.0041, 0.041, 0.41, 3.8]}, "second": {"300 K": [0.0026, 0.026, 0.25, 2.3], "600 K": [0.0021, 0.021, 0.21, 2.0], "900 K": [0.0019, 0.019, 0.18, 1.8]}, "third": {"300 K": [0.00064, 0.0064, 0.063, 0.6], "600 K": [0.00059, 0.0059, 0.059, 0.58], "900 K": [0.0006, 0.006, 0.06, 0.6]}}, "fermi_level_below_the_valence_band_top_eV": {"300 K": [-0.19, -0.13, -0.07, 0.0], "600 K": [-0.41, -0.29, -0.17, -0.04], "900 K": [-0.64, -0.46, -0.28, -0.09]}, "conductivity_mass_in_electron_masses": {"300 K": [8.0, 8.0, 8.0, 8.5], "600 K": [11, 11, 11, 11], "900 K": [13, 13, 13, 14]}, "seebeck_mass_in_electron_masses": {"300 K": [8.7, 8.6, 8.6, 7.6], "600 K": [5.5, 5.5, 5.4, 4.9], "900 K": [4.2, 4.2, 4.2, 3.9]}, "highest_power_factor_over_relaxation_time_1e10_W_per_m_K2_s": {"300 K": 10, "600 K": 10, "900 K": 10}, "doping_at_that_power_factor_per_cm3": {"300 K": 8e+20, "600 K": 1e+21, "900 K": 1e+21}, "seebeck_coefficient_at_that_power_factor_microvolt_per_K": {"300 K": 190, "600 K": 202, "900 K": 223}, "gap_of_these_bands_eV": 2.68}, "structure": {"cell": {"a": 7.278, "b": 9.026, "c": 9.928, "beta": 119.35}, "sites": [["Tl", "4e", 0.0246, 0.2074, -0.0011], ["H", "4e", 0.444, 0.5558, 0.7892], ["P", "4e", 0.0606, 0.0067, 0.7358], ["P", "4e", 0.442, 0.6415, 0.2675], ["O", "4e", -0.0031, 0.5067, 0.3631], ["O", "4e", 0.0606, 0.1709, 0.7036], ["O", "4e", 0.0708, 0.0855, 0.4049], ["O", "4e", 0.2992, 0.5528, 0.3208], ["O", "4e", 0.3221, 0.7235, 0.6735], ["O", "4e", 0.3641, 0.1808, 0.0845], ["O", "4e", 0.4833, 0.5368, 0.1609]], "relaxed_in": "r²SCAN", "starting_structure": "a measured one from the Crystallography Open Database"}, "ground_state": {"method": "r²SCAN", "program": "dft", "energy_above_hull_meV_per_atom": 0, "magnetic_order": "none"}, "notes_on_the_results": {"notes": ["The holes are so heavy that they may hop rather than move in bands, which the calculation assumes.", "The bands have a gap of 2.68 eV, against a gap of 2.68 eV without spin–orbit coupling.", "Within 0.3 eV of their top, the valence bands have maxima at the zone-boundary point k = (0, 0, 0.5) (one valley), at the zone-boundary point k = (0, 0, 0.5) (one valley, 0.02 eV lower), at the zone-boundary point k = (0.5, 0, 0) (one valley, 0.08 eV lower), at a point near k = (0.05, 0.5, 0.2) (2 valleys, 0.21 eV lower) and further off at other points. Here k is in the reciprocal axes of the conventional cell. Valleys with a barrier of under 15 meV between them count as one. Where two bands cross, the interpolation can make the crossing look like a valley.", "The sums count the calculated bands' states within 1.2 eV of the band edges, with BoltzTraP2's limit on the Fermi function's argument (fd._FD_XMAX) set to 60. For the second set, our script finds the mean squared velocity at each energy in bins of 0.005 meV, on up to eight randomly shifted k-meshes.", "BoltzTraP2 interpolated the bands from 382 k-points that symmetry leaves distinct, and misses further points near the edges by about 1 meV. The crystal's lattice planes lie up to 9.0 Å apart, so each k-point near a band edge was put on a line of 12 across the zone, at right angles to those planes. As a check, the sums were repeated with lines of half as many, and with a Fourier series that is smoother from one line to the next, each time with other random shifts. That changes the given tables of Seebeck coefficients and conductivities by 3% or less, with a coefficient's size taken as at least 86 μV/K and at most 500.", "The highest power factor is sought among the dopings of 10¹⁷ to 10²¹ per cm³ that give the coefficient the carriers' own sign, and leave the Fermi level within 0.5 eV of the gap. At 600 and 900 K it is still rising at one of those limits."]}, "run_times": {"this_property": ["r²SCAN+SOC single point with band energies, 3 runs (44 atoms, 20 k-points): from 24 s (bands at 35 k-points) to 2.8 min (bands at 100 k-points) on 16 vCPUs, summing to 4.5 min.", "r²SCAN+SOC single point with band energies, 2 runs (44 atoms, 20 k-points): 5.2 min (bands at 131 k-points) and 6.3 min (bands at 132 k-points) on 16 vCPUs (Intel Xeon).", "BoltzTraP2, band interpolation and Boltzmann transport, 3 runs (44 atoms, 23 bands): from 15 s to 28 s (both of those: 382 irreducible k-points) on 4 vCPUs (AMD EPYC), summing to 66 s.", "BoltzTraP2, band interpolation and search for valleys (44 atoms, 23 bands, 125 irreducible k-points): 3 s on 4 vCPUs (AMD EPYC).", "Together these used 4.3 vCPU-hours."]}}